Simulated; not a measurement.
{"formula": "CsK2MgF5", "space_group": "Immm", "property": "electric field gradients and quadrupole couplings", "method": {"name": "r²SCAN", "program": "dft", "known_error": "In our tests on 74 crystals, 83 quadrupole couplings of various elements lay typically 10% from the measured ones, and within 25% four times in five, though small ones can be far off."}, "notes": ["The gradients are for atoms at rest. Vzz is the tensor's principal value of largest size. A coupling is the size of eQVzz/h, for the isotope's tabulated quadrupole moment Q (Stone, IAEA, INDC(NDS)-0833, 2021). A site's number counts its element's sites in the structure's order.", "The remaining notes are on the crystal's structure and ground state.", "The gap of a halide in r²SCAN is typically 25 to 35% too narrow, by our tests."], "caution": "Some of these results are doubtful; see the notes after them.", "structure": {"cell": {"a": 4.041, "b": 6.372, "c": 12.02}, "sites": [["Cs", "2a", 0, 0, 0], ["K", "4j", 0.5, 0, 0.2818], ["Mg", "2c", 0.5, 0.5, 0], ["F", "2d", 0.5, 0, 0.5], ["F", "8l", 0, 0.2166, 0.378]], "relaxed_in": "r²SCAN", "starting_structure": "a calculated one from the Alexandria database"}, "values": {"sites": {"Cs": {"Vzz_1e21_V_per_m2": 13.9, "asymmetry": 0.4, "isotope": "133Cs", "quadrupole_coupling_size_MHz": 1.15, "highest_NQR_line_MHz": 0.243}, "K": {"Vzz_1e21_V_per_m2": -1.54, "asymmetry": 0.48, "isotope": "39K", "quadrupole_coupling_size_MHz": 2.24, "highest_NQR_line_MHz": 1.16}, "Mg": {"Vzz_1e21_V_per_m2": -0.46, "asymmetry": 0.91, "Vzz_axis": "along c", "isotope": "25Mg", "quadrupole_coupling_size_MHz": 2.2, "highest_NQR_line_MHz": 0.591}, "F1": {"Vzz_1e21_V_per_m2": 4.64, "asymmetry": 0.03}, "F2": {"Vzz_1e21_V_per_m2": 2.34, "asymmetry": 0.12}}}, "ground_state": {"method": "r²SCAN", "program": "dft", "energy_above_hull_meV_per_atom": 5, "magnetic_order": "none"}, "notes_on_the_results": {"notes": ["Where the asymmetry is near 1, Vzz's sign and axis say little."]}, "run_times": {"this_property": ["r²SCAN single point with electric field gradients (9 atoms, 243 k-points): 7 s on 4 vCPUs (Intel Xeon)."]}}